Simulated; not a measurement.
{"formula": "KAcCoO4", "space_group": "P2_1/m", "property": "band gap", "method": {"name": "HSE06, without phonons or spin–orbit coupling, but for the values that name the coupling", "program": "dft", "known_error": "In our tests on 44 magnetic insulators of 3d metals, HSE06 missed the measured gap, mostly an edge of absorption, by 0.7 eV on average, and was usually too wide."}, "notes": ["Whether the gap is direct is judged in the zone of the magnetic cell, which is twice as large as the crystal's primitive cell and folds its bands.", "Excitations within a partly filled d shell can absorb light far below this gap.", "That is with the moments along c, and is only an estimate, since a magnet's band edges may be other states in the two methods.", "The remaining notes are on the crystal's structure and ground state.", "r²SCAN+U can choose the wrong magnetic order, or give one to a crystal that really has none."], "structure": {"cell": {"a": 6.341, "b": 5.716, "c": 7.92, "beta": 88.31}, "sites": [["K", "2e", 0.0945, 0.25, 0.3637], ["Co", "2e", 0.7985, 0.25, 0.8438], ["Ac", "2e", 0.293, 0.25, 0.9201], ["O", "2e", 0.9073, 0.25, 0.0504], ["O", "2e", 1.0175, 0.25, 0.6968], ["O", "4f", 0.3784, 0.5064, 0.1661]], "relaxed_in": "r²SCAN+U (U = 2.3 eV on Co)", "starting_structure": "a calculated one from the Alexandria database"}, "values": {"band_gap_eV": 3.17, "gap_type": "direct", "least_direct_gap_eV": 3.17, "band_gap_with_spin_orbit_eV": 3.16, "sizes_of_the_largest_moments_within_atomic_spheres_μB": {"Co": 3.04, "O": 0.43}}, "ground_state": {"method": "r²SCAN+U", "program": "dft", "energy_above_hull_meV_per_atom": 103, "band_gap_eV": 1.92, "band_gap_with_spin_orbit_eV": 1.91, "magnetic_order": "antiferromagnetic"}, "notes_on_the_results": {"notes": ["The gap with spin–orbit coupling is HSE06's, less the 0.01 eV that the coupling takes from the gap in r²SCAN+U on this structure."]}, "run_times": {"this_property": ["HSE06 single point with band energies (28 atoms, 8 k-points, bands at 3 k-points, spin-polarised): 99 s on 32 vCPUs (Intel Xeon)."]}}